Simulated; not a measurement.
{"material": "amorphous SiO₂/largely crystalline HfO₂ with an oxide layer of 50% Ta and 50% V", "family": "dipole layers between amorphous silica and largely crystalline hafnia", "design": {"dopant": "Ta", "codopant": "V", "share": 50}, "added_cations_1e14_per_cm2": {"Ta": 3.63, "V": 3.63}, "method": "Learned potentials made this structure. NEP89 quenched the two films, and PET-MAD relaxed them, and then, with every mass set to 25 u, melted the middle of the stack at 5000 K, held it at 3200 K for 4.5 ps, cooled it to 1400 K in 9 ps and then to 100 K, and relaxed it. r²SCAN at 500 eV (PAW, Γ point, dipole correction) then relaxed it for up to 12 steps, towards 0.12 eV/Å. Atoms tagged 0 stayed where the potentials put them, and those tagged 2 moved as one body. The undoped stacks' and crystalline oxides' values were calculated beforehand in the DFT code, with the same PAW files. A threshold shift is the vacuum step of a blank, which is the same stack with a layer of HfO₂, less this stack's.", "check_against_measurements": "This method missed its check: for six elements, differences between mean shifts were 0.32 V off, where 0.25 was allowed and predicting no change gives 0.44. That supports a large change's direction, and not its size. The other quantities are unchecked. No measured shift was compared for V.", "limits": "There is no silicon channel, gate metal or fixed charge, and the layer was put at the interface by hand. The potentials have no explicit long-range electrostatics. PET-MAD's energies favour large dipoles more than r²SCAN's do, so it probably exaggerates differences between layers. The slab's free faces can set its gap. The melt's height is fixed by an assumed volume for each oxide, which the added thickness mostly repeats.", "note": "This is one small glass. Its step scatters from glass to glass by 0.6 to 1.2 V, depending on the layer, so only the mean of many is a prediction. A state's shares are as the DFT code divides it among the atoms, and another division would give other shares.", "zero_of_the_shifts": "The blank only adds HfO₂ to HfO₂, which should shift nothing, yet its vacuum step lies 0.26 ± 0.05 V from that of the stack with no layer, for an unknown cause. So the zero of these shifts is unsure by about that much, and those from the blank were mostly more negative than the measured ones.", "threshold_shift_of_all_cells_V": {"mean": -0.324, "standard_error": 0.056, "cells": 124, "mean_from_the_stack_with_no_layer": -0.07}, "r2SCAN": {"vacuum_step_hafnia_less_silica_eV": -0.489, "slab_gap_eV": 1.49, "highest_filled_state_shares": {"O": 0.94, "Si": 0.0, "Hf": 0.06, "Ta": 0.0, "V": 0.0}, "lowest_empty_state_shares": {"O": 0.25, "Si": 0.01, "Hf": 0.0, "Ta": 0.03, "V": 0.71}, "threshold_shift_V": -1.06, "largest_force_left_eV_per_angstrom": 0.083, "dopants": {"Ta": {"effective_coordination_number": 4.47, "oxygen_bond_angstrom": 1.906, "share_of_its_oxygens_on_Si": 0.26, "share_of_its_oxygens_on_Hf": 0.58}, "V": {"effective_coordination_number": 3.85, "oxygen_bond_angstrom": 1.717, "share_of_its_oxygens_on_Si": 0.12, "share_of_its_oxygens_on_Hf": 0.5}}, "Si_O_Si_bridges": 44, "oxygens_on_one_Si": 8, "O_O_bonds": 0}, "structure_from_the_learned_potentials": {"cell_angstrom": [10.5, 10.5, 30.0], "elements": "O O Si O O O O O O O Si O O O Si Si O O Si Si O O Si Si O O Si O Si Si O Si Si Si Si Si O Si Si O Si O Si O O O O O Si O O O O O O Si O O O O O O O Si O O Si O O O O O Hf O O Hf O O O O O Hf Hf Hf O Hf O O O O Hf O O O Hf O O Hf Hf O O O O O O O Hf O O O Hf Hf Hf O O O O O O O O Hf O O O Hf Hf Hf O Hf O Hf O O Hf O O O O Hf Hf Hf O O O Ta O O O Ta O O O O O O O O O V Ta O O O O V O V O V Ta O", "tags": "0101110100101101000010010111110001110000000001010000111101111101111110002112122122111122222122111122112112122111211221212211211212222112112212211111111111111111111111111111", "positions_angstrom": [[8.918, 8.432, 8.405], [3.307, 10.211, 12.346], [9.775, 1.052, 7.172], [7.66, 10.097, 10.153], [9.77, 8.697, 10.743], [5.454, 0.751, 11.089], [4.837, 8.443, 8.003], [10.431, 6.633, 12.206], [6.283, 1.078, 8.619], [0.777, 1.049, 6.584], [5.983, 7.357, 11.119], [5.702, 6.305, 5.575], [1.041, 0.394, 11.036], [4.973, 6.703, 10.019], [7.134, 6.383, 6.447], [1.7, 10.273, 12.37], [3.78, 4.45, 5.32], [2.109, 9.531, 5.459], [1.842, 8.138, 6.301], [5.511, 2.351, 7.974], [9.696, 5.22, 14.207], [2.535, 3.349, 7.274], [4.111, 5.93, 5.971], [8.738, 3.383, 10.504], [6.579, 3.515, 7.751], [1.033, 8.841, 12.669], [0.478, 1.455, 9.95], [4.088, 4.646, 12.272], [10.144, 8.193, 12.192], [8.412, 8.709, 9.888], [4.159, 5.885, 7.595], [8.142, 3.76, 7.473], [2.794, 3.078, 8.843], [1.716, 2.181, 13.879], [2.701, 3.991, 11.764], [0.535, 5.652, 13.311], [8.94, 2.442, 6.872], [2.239, 0.499, 6.158], [9.228, 8.556, 6.815], [8.087, 7.658, 6.045], [5.133, 6.892, 8.438], [8.111, 5.044, 6.448], [3.501, 2.99, 6.009], [4.367, 2.756, 9.042], [4.866, 2.257, 6.499], [10.219, 2.699, 10.655], [2.849, 6.98, 5.652], [6.104, 6.373, 12.357], [3.508, 9.333, 8.333], [3.264, 0.193, 7.439], [6.653, 6.576, 7.989], [2.259, 8.384, 7.87], [7.438, 7.556, 10.465], [1.416, 4.702, 12.412], [2.534, 2.528, 12.498], [4.435, 10.003, 11.225], [0.204, 7.961, 6.357], [2.563, 4.075, 10.144], [7.579, 2.238, 10.563], [4.407, 6.264, 14.367], [5.342, 8.74, 11.623], [1.356, 0.58, 13.754], [8.663, 4.085, 8.984], [6.773, 0.923, 10.149], [3.577, 9.734, 9.874], [8.517, 4.188, 11.912], [5.143, 5.417, 13.234], [1.813, 1.864, 9.174], [9.445, 0.426, 12.442], [9.102, 10.183, 6.562], [2.8, 1.732, 5.227], [9.939, 0.973, 8.792], [10.312, 8.059, 24.347], [4.668, 7.137, 17.358], [10.2, 10.208, 18.801], [6.811, 2.812, 24.349], [3.261, 5.629, 19.382], [1.564, 4.105, 24.721], [3.311, 1.336, 22.959], [1.473, 10.379, 21.077], [10.31, 9.311, 22.763], [3.311, 2.81, 24.347], [2.959, 9.709, 17.307], [3.247, 6.58, 15.933], [7.32, 8.316, 15.732], [9.069, 3.633, 17.548], [8.562, 1.666, 24.773], [3.311, 6.587, 22.961], [6.812, 6.586, 22.961], [8.56, 9.355, 24.721], [8.562, 5.474, 23.248], [5.39, 5.164, 20.971], [10.312, 6.589, 22.957], [1.56, 1.664, 24.771], [10.336, 3.61, 20.76], [0.356, 4.002, 16.54], [8.648, 2.598, 21.12], [8.603, 6.3, 19.394], [3.312, 8.06, 24.348], [5.061, 1.664, 24.773], [9.383, 1.583, 16.856], [4.913, 9.689, 16.752], [10.311, 1.338, 22.96], [2.523, 8.421, 18.761], [10.013, 7.781, 15.617], [5.062, 6.914, 24.773], [2.976, 3.877, 20.617], [6.81, 9.31, 22.764], [10.31, 4.061, 22.767], [6.865, 9.464, 18.595], [5.066, 6.419, 19.48], [6.944, 9.421, 20.638], [6.813, 8.059, 24.348], [10.293, 4.986, 19.198], [6.822, 6.851, 18.489], [5.057, 4.105, 24.722], [8.558, 4.106, 24.723], [1.55, 7.888, 20.961], [6.812, 1.337, 22.961], [5.093, 0.082, 21.082], [8.564, 6.914, 24.773], [5.061, 0.224, 23.248], [7.619, 4.181, 18.882], [1.456, 5.236, 21.115], [3.311, 4.06, 22.763], [3.14, 9.292, 20.612], [7.025, 3.512, 20.704], [1.56, 0.224, 23.246], [4.963, 8.09, 20.434], [5.061, 5.474, 23.249], [5.061, 9.354, 24.721], [8.56, 0.225, 23.248], [6.811, 4.059, 22.765], [8.622, 10.376, 21.128], [1.414, 6.556, 19.449], [1.559, 9.355, 24.719], [8.463, 5.184, 21.109], [3.729, 0.105, 19.097], [3.312, 9.309, 22.764], [10.312, 2.81, 24.349], [10.297, 9.144, 20.638], [1.56, 5.475, 23.249], [1.56, 6.914, 24.773], [1.542, 2.673, 21.086], [1.448, 6.099, 14.603], [6.17, 8.415, 17.254], [0.115, 2.632, 13.91], [4.766, 2.729, 20.497], [3.615, 4.606, 16.584], [8.095, 3.945, 13.886], [1.735, 0.922, 17.252], [10.28, 2.454, 18.951], [2.374, 3.314, 18.71], [9.029, 5.815, 17.195], [6.682, 1.454, 19.515], [4.597, 2.075, 17.775], [6.288, 4.401, 13.833], [2.545, 2.507, 15.192], [8.019, 2.055, 13.735], [5.028, 1.362, 19.494], [3.074, 2.935, 17.068], [2.634, 8.46, 15.854], [9.293, 10.324, 15.036], [8.206, 7.885, 20.661], [1.51, 6.37, 17.257], [8.834, 8.677, 14.93], [10.177, 7.599, 19.207], [0.064, 1.098, 17.955], [8.855, 8.384, 13.227], [9.515, 1.162, 13.832], [0.103, 5.791, 16.176], [8.14, 3.767, 15.741]]}, "structure_after_r2SCAN": {"cell_angstrom": [10.5, 10.5, 30.0], "elements": "O O Si O O O O O O O Si O O O Si Si O O Si Si O O Si Si O O Si O Si Si O Si Si Si Si Si O Si Si O Si O Si O O O O O Si O O O O O O Si O O O O O O O Si O O Si O O O O O Hf O O Hf O O O O O Hf Hf Hf O Hf O O O O Hf O O O Hf O O Hf Hf O O O O O O O Hf O O O Hf Hf Hf O O O O O O O O Hf O O O Hf Hf Hf O Hf O Hf O O Hf O O O O Hf Hf Hf O O O Ta O O O Ta O O O O O O O O O V Ta O O O O V O V O V Ta O", "tags": "0101110100101101000010010111110001110000000001010000111101111101111110002112122122111122222122111122112112122111211221212211211212222112112212211111111111111111111111111111", "positions_angstrom": [[8.918, 8.432, 8.405], [3.274, 10.234, 12.342], [9.775, 1.052, 7.172], [7.635, 10.092, 10.128], [9.767, 8.758, 10.717], [5.446, 0.75, 11.094], [4.837, 8.443, 8.003], [10.389, 6.676, 12.097], [6.283, 1.078, 8.619], [0.777, 1.049, 6.584], [5.972, 7.37, 11.122], [5.702, 6.305, 5.575], [1.019, 0.37, 11.006], [4.973, 6.706, 10.016], [7.134, 6.383, 6.447], [1.665, 10.3, 12.368], [3.78, 4.45, 5.32], [2.109, 9.531, 5.459], [1.842, 8.138, 6.301], [5.511, 2.351, 7.974], [9.599, 5.3, 14.116], [2.535, 3.349, 7.274], [4.111, 5.93, 5.971], [8.732, 3.386, 10.493], [6.579, 3.515, 7.751], [0.986, 8.878, 12.69], [0.474, 1.46, 9.949], [4.031, 4.689, 12.205], [10.111, 8.238, 12.167], [8.402, 8.716, 9.882], [4.159, 5.885, 7.595], [8.142, 3.76, 7.473], [2.794, 3.078, 8.843], [1.609, 2.281, 13.76], [2.644, 4.044, 11.7], [0.447, 5.71, 13.235], [8.94, 2.442, 6.872], [2.239, 0.499, 6.158], [9.228, 8.556, 6.815], [8.087, 7.658, 6.045], [5.133, 6.892, 8.438], [8.111, 5.044, 6.448], [3.501, 2.99, 6.009], [4.367, 2.756, 9.042], [4.866, 2.257, 6.499], [10.218, 2.709, 10.649], [2.849, 6.98, 5.652], [6.077, 6.387, 12.362], [3.508, 9.333, 8.333], [3.264, 0.193, 7.439], [6.653, 6.576, 7.989], [2.259, 8.384, 7.87], [7.431, 7.566, 10.472], [1.379, 4.753, 12.392], [2.446, 2.564, 12.373], [4.414, 10.011, 11.233], [0.204, 7.961, 6.357], [2.525, 4.132, 10.079], [7.59, 2.225, 10.557], [4.277, 6.346, 14.283], [5.309, 8.741, 11.63], [1.284, 0.671, 13.695], [8.663, 4.085, 8.984], [6.763, 0.924, 10.152], [3.575, 9.737, 9.871], [8.475, 4.239, 11.852], [5.048, 5.461, 13.205], [1.823, 1.864, 9.189], [9.368, 0.506, 12.375], [9.102, 10.183, 6.562], [2.8, 1.732, 5.227], [9.939, 0.973, 8.792], [10.059, 8.332, 24.222], [4.453, 7.362, 17.229], [9.986, 10.357, 18.628], [6.558, 3.084, 24.224], [3.032, 5.856, 19.274], [1.312, 4.377, 24.596], [3.059, 1.609, 22.835], [1.218, 10.628, 20.921], [10.057, 9.583, 22.638], [3.059, 3.083, 24.222], [2.762, 9.892, 17.168], [3.064, 6.761, 15.809], [7.166, 8.525, 15.599], [8.888, 3.812, 17.516], [8.309, 1.938, 24.648], [3.059, 6.86, 22.836], [6.56, 6.859, 22.836], [8.307, 9.627, 24.596], [8.309, 5.747, 23.124], [5.168, 5.423, 20.832], [10.06, 6.861, 22.832], [1.308, 1.936, 24.646], [10.091, 3.817, 20.668], [0.239, 4.124, 16.498], [8.378, 2.841, 21.022], [8.361, 6.516, 19.268], [3.059, 8.333, 24.223], [4.808, 1.937, 24.648], [9.203, 1.772, 16.743], [4.718, 9.894, 16.611], [10.058, 1.61, 22.836], [2.3, 8.633, 18.631], [9.868, 7.923, 15.599], [4.809, 7.187, 24.648], [2.732, 4.112, 20.511], [6.558, 9.582, 22.64], [10.058, 4.334, 22.642], [6.66, 9.668, 18.457], [4.822, 6.675, 19.353], [6.702, 9.653, 20.517], [6.56, 8.332, 24.223], [10.039, 5.152, 19.066], [6.596, 7.059, 18.351], [4.805, 4.378, 24.597], [8.305, 4.379, 24.598], [1.322, 8.132, 20.833], [6.559, 1.61, 22.836], [4.86, 0.354, 20.951], [8.311, 7.186, 24.648], [4.809, 0.496, 23.123], [7.392, 4.388, 18.76], [1.192, 5.473, 20.983], [3.058, 4.333, 22.638], [2.89, 9.538, 20.484], [6.768, 3.769, 20.595], [1.308, 0.497, 23.121], [4.718, 8.339, 20.317], [4.808, 5.747, 23.124], [4.808, 9.627, 24.596], [8.307, 0.498, 23.123], [6.558, 4.332, 22.64], [8.378, 10.609, 20.986], [1.192, 6.789, 19.33], [1.307, 9.627, 24.594], [8.211, 5.428, 20.982], [3.53, 0.305, 18.953], [3.059, 9.581, 22.639], [10.059, 3.083, 24.224], [10.054, 9.375, 20.518], [1.308, 5.747, 23.124], [1.308, 7.187, 24.648], [1.311, 2.912, 21.012], [1.311, 6.241, 14.52], [5.976, 8.63, 17.114], [0.01, 2.725, 13.778], [4.533, 2.977, 20.374], [3.367, 4.81, 16.506], [7.977, 4.02, 13.821], [1.533, 1.123, 17.136], [10.039, 2.602, 18.887], [2.116, 3.52, 18.623], [8.847, 5.957, 17.055], [6.435, 1.682, 19.343], [4.345, 2.314, 17.663], [6.149, 4.405, 13.803], [2.405, 2.692, 15.06], [7.906, 2.13, 13.666], [4.791, 1.593, 19.371], [2.807, 3.138, 16.976], [2.458, 8.645, 15.708], [9.247, 10.439, 14.97], [7.949, 8.116, 20.518], [1.318, 6.566, 17.144], [8.724, 8.814, 14.868], [9.94, 7.793, 19.102], [-0.134, 1.277, 17.848], [8.812, 8.433, 13.176], [9.414, 1.265, 13.752], [-0.058, 5.899, 16.083], [8.039, 3.896, 15.653]]}, "run_times": ["melt and quench of 2 cells with the learned potential PET-MAD, 64 runs (172 atoms): 1,992 to 7,139 s each on 4 vCPUs (AMD EPYC, Intel Xeon).", "r²SCAN relaxation, 128 runs (172 atoms): 123 to 1,000 s each on 16 vCPUs (AMD EPYC, Intel Xeon).", "HSE06 single point, 4 runs (172 atoms): 624 to 1,039 s each on 16 vCPUs (AMD EPYC, Intel Xeon)."]}